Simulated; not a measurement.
{"formula": "Ba2AgAuBi2", "space_group": "P-6m2", "property": "Mössbauer parameters", "of": {"nucleus": "197Au"}, "method": {"name": "r²SCAN+rVV10", "program": "dft", "known_error": "Those of linear gold(I) were 11 to 38% too small, and those of square-planar gold(III) up to 1.9 mm/s off, most of all where the measured one is near zero."}, "notes": ["Spin–orbit coupling is left out, which can move the gradients at and beside Au and Bi. In our tests it moved some heavy elements' by next to nothing, and Bi's in Bi₂Se₃ by over half.", "The line was fitted to shifts from −1.47 to +2.45 mm/s, so one outside that range may be further off."], "structure": {"cell": {"a": 4.927, "c": 9.259}, "sites": [["Ba", "2g", 0, 0, 0.2513], ["Ag", "1c", "1/3", "2/3", 0], ["Au", "1f", "2/3", "1/3", 0.5], ["Bi", "1d", "1/3", "2/3", 0.5], ["Bi", "1e", "2/3", "1/3", 0]], "relaxed_in": "r²SCAN+rVV10", "starting_structure": "a calculated one from the Open Quantum Materials Database"}, "values": {"sites": {"Au": {"isomer_shift_mm_per_s": null, "quadrupole_splitting_mm_per_s": 3.45, "Vzz_1e21_V_per_m2": 32.5, "asymmetry": 0, "Vzz_axis": "along c"}}}, "ground_state": {"method": "r²SCAN+rVV10", "program": "dft", "energy_above_hull_meV_per_atom": 1, "magnetic_order": "none"}, "notes_on_the_results": {"notes": ["The parameters are for atoms at rest. Velocities are for the γ ray of 77.3 keV. The splitting has the sign of eQVzz, for the ground level's tabulated quadrupole moment Q of +547 mb (Stone, IAEA, INDC(NDS)-0833, 2021).", "At Au the isomer shift comes out as +3.30 mm/s.", "By Löwdin's projections in the DFT code, Au's d orbitals hold 9.72 electrons, and dxy + dx²−y² − (dxz + dyz)/2 − dz² is −0.05, with z along the axis of Vzz. These counts move charge from anions to cations, so they compare only between sites with like neighbours, and to about 0.03 electron. A positive imbalance makes Vzz more positive, but uneven p orbitals, which aren't counted, often outweigh it.", "The isomer shift is against a source in Pt, from the density at the nucleus by a straight line that is fitted to the measured shifts of 12 sites. It misses those by nearly a fifth of their range, so the shift isn't given as a value.", "The remaining notes are on the crystal's structure and ground state.", "The crystal's relaxation began in space group P3m1 with 6 atoms in the primitive cell, and ended within 0.03 Å of the higher symmetry of space group P-6m2."]}, "run_times": {"this_property": ["r²SCAN+rVV10 single point with electric field gradients (6 atoms, 2,601 k-points): 2.4 min on 4 vCPUs (Intel Xeon).", "r²SCAN+rVV10 single point with electric field gradients on a coarser k-mesh as a check (6 atoms, 1,125 k-points): 84 s on 4 vCPUs (Intel Xeon).", "r²SCAN+rVV10 single point (6 atoms, 576 k-points): 34 s on 4 vCPUs (AMD EPYC).", "Together these used 17 vCPU-minutes."]}}